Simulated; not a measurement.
{"formula": "Mn3FeAs4", "space_group": "P2/m", "property": "magnetic ground state among collinear orders", "method": {"name": "r²SCAN", "program": "dft", "known_error": "On metals of V to Ni other than oxides and halides in our tests, it told rightly whether a magnet has a net moment or is an antiferromagnet in 82 of 96, made strong magnets' net moments 14% too large on average, and gave moments to 13 of 22 that have no magnetic order. Its competing phases and elements may have used any of our builds. Put on one zero, their energies agreed within 0.13 meV per atom in nine of ten, but about one magnetic run in fifty ended in another state."}, "notes": ["The moments are spins alone, and a site's is that within a sphere whose radius is about 0.4 of its atom's shortest bond.", "A label such as Mn1 counts that element's sites, in the structure's order.", "The polarisation is averaged over about 0.1 eV.", "Moments that are too large can reverse the polarisation's sign, as they do in iron.", "r²SCAN puts the magnetic metals Cr, Fe and Co too low in energy beside many of their compounds, so one that has been made can seem unstable, most of all where that element is among its competing phases.", "In our tests r²SCAN made most magnetic metals' net moments too large, a few by over half. A weak moment can be several times too large, and even a large one may not be real.", "r²SCAN's large moments on Mn made several metals' volumes over 5% too large in our tests."], "caution": "Some of these results are doubtful; see the notes after them.", "structure": {"cell": {"a": 5.545, "b": 3.749, "c": 6.441, "beta": 90.14}, "sites": [["Mn", "1a", 0, 0, 0], ["Mn", "1d", 0.5, 0, 0], ["Mn", "1f", 0, 0.5, 0.5], ["Fe", "1h", 0.5, 0.5, 0.5], ["As", "2m", 0.257, 0, 0.338], ["As", "2n", 0.2538, 0.5, 0.8309]], "relaxed_in": "r²SCAN", "starting_structure": "a calculated one from the Alexandria database"}, "values": {"magnetic_order": "ferromagnetic", "kind_of_order_is_decided_in_this_method": true, "net_moment_μB_per_formula_unit": 13.18, "magnetisation_T": 1.15, "site_moments_μB": {"Mn1": 3.68, "Mn2": 3.6, "Mn3": 3.63, "Fe": 2.67, "As1": -0.15, "As2": -0.16}, "spin_polarisation_at_fermi_level_percent": 1, "list_of_orders": [{"order": "parallel spins", "energy_meV_per_magnetic_atom": 0}, {"order": "spins opposed in all of the Mn1–Mn2 pairs at 2.77 Å, none of the Fe–Mn3 pairs at 2.77 Å and none of the Mn1–Mn1 pairs at 6.44 Å", "energy_meV_per_magnetic_atom": 49}, {"order": "spins opposed in all of the Mn1–Mn2 pairs at 2.77 Å, none of the Fe–Mn3 pairs at 2.77 Å and all of the Mn1–Mn1 pairs at 6.44 Å", "energy_meV_per_magnetic_atom": 54}, {"order": "Fe opposed to Mn (spins opposed in none of the Mn1–Mn2 pairs at 2.77 Å, all of the Fe–Mn3 pairs at 2.77 Å and none of the Mn1–Mn1 pairs at 6.44 Å)", "energy_meV_per_magnetic_atom": 57}]}, "ground_state": {"method": "r²SCAN", "program": "dft", "energy_above_hull_meV_per_atom": 29}, "notes_on_the_results": {"notes": ["By their coarse meshes of k-points, the list's energies can be several meV off.", "The crystal's relaxation began in space group Pm with 8 atoms in the primitive cell, and ended within 0.03 Å of the higher symmetry of space group P2/m.", "This is the lowest state found from 36 collinear starts. The list's distances and energies, per Mn or Fe atom, are from rougher runs with fewer k-points, on the structure relaxed from parallel spins. With the two compared states relaxed and with the full k-points, the best other state, with Fe opposed to Mn, lies 33 meV per Mn or Fe atom higher. The list leaves out further states, from +60 up.", "The best other state, which lay at +57 meV per Mn or Fe atom in the rougher runs, has relaxed into a structure that differs from the ground state's by a strain of up to 4.0% and shifts of up to 0.20 Å. A start with parallel spins that is relaxed from there reaches no clearly lower form."]}}